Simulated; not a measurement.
{"material": "amorphous Hf₇₃Zr₂₀La₇ oxide", "family": "amorphous high-κ oxides", "design": {"base": "Hf", "second": "Zr", "second_percent": 20, "third": "La", "third_percent": 7, "fourth": null, "fourth_percent": 0, "nitrogen": 0}, "nominal_atomic_percent": {"Hf": 24.62, "La": 2.36, "O": 66.27, "Zr": 6.75}, "method": "One cell of this glass, which learned potentials quenched from the melt and DFT then relaxed. One cell's values scatter about the glass's. Springs kept the hot anions from pairing. So fast a quench leaves more disorder than a real glass has, and the composition may really crystallise or unmix. VASP then calculated the cells in r²SCAN+rVV10 at one k-point, without spin. A cell counts as relaxed if no force is over 0.15 eV/Å. A learned potential proposes how the ions follow a strain or a field, and directions in which it slides are pinned. That can leave one cell's modulus a fifth too high. The moduli are Voigt's averages, an upper bound. Neighbours are counted within 1.32 times the cation's usual distance to its three nearest anions, and their means are over the cations. The mean bond length averages each kind of bond's median. The formation energy is from the elements' crystals and molecules, whose runs had their own cutoff and k-meshes, with no correction. The electrons' responses are plain r²SCAN's. The spectrum is of independent electrons on a finer mesh, with the empty bands raised by HSE06's shift. Tauc's line is fitted where α is 30,000 to 200,000 per cm, and no gap is given where it ends well below the cells' lowest transitions. The index is at 633 nm, from ε∞ in a finite field, with that spectrum's dispersion.", "check_against_measurements": {"summary": "Against measurements on dense films and bulk glasses of oxides and oxynitrides, this method's mean error, and its root-mean-square error in a change, were: density 1% low and 5% (45 cases); Young's modulus 18% low and 21% (29 cases); index 1% high and 3% (34 cases); dielectric constant κ 3% low and 37% (76 cases); Tauc gap 13% low and 23% (31 cases, and 1 with no value). Over amorphous materials of all sorts, they were 1% high and 2% for 50 bond lengths, and 1% high and 13% for 53 coordination numbers. No formation energy or thermal conductivity was compared.", "properties": {"density": {"bar": "met", "least_change_taken_as_resolved": "12%"}, "Young's modulus": {"bar": "missed, with an error in a change of 21% (23% among films), against a bar of 11% and 64% for predicting no change", "least_change_taken_as_resolved": "26%"}, "refractive index": {"bar": "missed, with an error in a change of 4.1% among films, against a bar of 3.5% and 19% for predicting no change", "least_change_taken_as_resolved": "7%"}, "dielectric constant κ": {"bar": "missed, with an error in a change of 37% (45% among films), against a bar of 15% and 90% for predicting no change", "least_change_taken_as_resolved": "57%"}, "Tauc gap": {"bar": "missed, with an error in a change of 23%, against a bar of 9% and 39% for predicting no change", "least_change_taken_as_resolved": "26%"}, "mean bond length": {"bar": "missed, with an error in a change of 2.7% among films, against a bar of 2% and 22% for predicting no change", "least_change_taken_as_resolved": "4%"}, "mean coordination number": {"bar": "missed, with an error in a change of 13% (15% among films), against a bar of 10% and 69% for predicting no change", "least_change_taken_as_resolved": "17%"}}}, "atoms_in_the_cell": {"Hf": 25, "La": 2, "O": 67, "Zr": 7}, "density_g_per_cm3": 8.361, "youngs_modulus_gpa": 138.629, "mean_coordination": 6.441, "mean_bond_length_angstrom": 2.15, "formation_energy_ev_per_atom": -3.724, "static_dielectric_constant": 20.742, "refractive_index": 2.096, "tauc_gap_ev": 5.323, "bulk_modulus_gpa": 135.625, "shear_modulus_gpa": 52.13, "electronic_dielectric_constant": 4.264, "hse06_gap_between_levels_at_gamma_ev": 5.41, "failures": [], "structure_from_the_learned_potential": {"cubic_cell_side_angstrom": 10.894, "positions_angstrom": {"Hf": [[5.82, 6.113, 5.13], [0.996, 6.92, 5.881], [2.366, 3.622, 7.771], [6.04, 4.03, 7.784], [1.094, 7.801, 9.17], [0.721, 10.466, 0.702], [5.645, 4.721, 2.158], [8.767, 6.08, 3.664], [9.748, 10.686, 8.635], [4.205, 6.787, 7.847], [4.04, 9.059, 10.353], [0.812, 2.658, 10.246], [9.298, 7.67, 0.859], [2.956, 4.34, 4.88], [5.462, 9.506, 5.256], [6.145, 2.581, 4.392], [8.018, 0.336, 6.046], [6.476, 8.507, 1.973], [0.781, 5.137, 2.552], [2.64, 2.397, 2.135], [9.904, 5.141, 8.988], [0.703, 10.35, 4.015], [3.331, 0.969, 5.057], [6.81, 6.058, 10.291], [7.067, 9.069, 8.829]], "La": [[3.085, 7.928, 3.145], [10.248, 3.353, 5.893]], "O": [[5.166, 8.295, 8.842], [7.662, 6.793, 2.094], [2.556, 2.613, 6.061], [4.528, 8.814, 1.304], [6.48, 10.521, 2.218], [4.392, 5.458, 3.787], [9.562, 1.103, 7.185], [5.585, 7.974, 3.717], [1.193, 3.755, 1.123], [10.276, 6.662, 2.265], [1.207, 4.792, 6.216], [7.014, 4.858, 3.774], [7.732, 7.179, 8.586], [7.13, 4.503, 0.759], [0.425, 9.548, 8.096], [6.317, 2.091, 10.046], [9.977, 4.496, 3.742], [5.684, 3.987, 5.729], [3.881, 0.081, 7.18], [8.659, 9.265, 7.334], [2.503, 3.938, 9.774], [8.01, 1.769, 4.543], [1.296, 8.577, 4.778], [6.07, 2.702, 2.391], [1.858, 1.686, 8.61], [1.982, 0.975, 3.509], [10.615, 6.971, 7.751], [1.705, 1.325, 0.648], [8.045, 10.569, 9.624], [0.627, 6.026, 9.912], [5.257, 10.649, 9.977], [7.623, 4.387, 9.113], [5.171, 6.205, 0.82], [0.295, 3.639, 8.299], [8.918, 6.155, 10.543], [6.097, 5.969, 7.115], [3.569, 5.097, 6.863], [10.443, 0.164, 2.229], [7.076, 8.145, 10.84], [1.848, 6.072, 4.182], [8.077, 1.498, 1.293], [2.219, 9.746, 9.914], [4.721, 7.736, 6.063], [10.619, 0.822, 10.101], [1.538, 9.439, 2.193], [5.452, 0.865, 5.169], [10.035, 6.936, 5.133], [5.056, 5.351, 9.269], [2.177, 6.301, 1.545], [6.93, 2.039, 7.268], [6.378, 10.261, 7.177], [7.604, 7.033, 5.122], [7.337, 9.953, 4.612], [9.085, 5.034, 7.013], [3.086, 7.207, 9.819], [10.631, 8.795, 10.653], [9.867, 3.544, 10.418], [3.982, 2.676, 3.96], [3.901, 3.958, 1.411], [3.76, 9.952, 4.395], [9.729, 10.745, 4.678], [4.445, 2.782, 8.088], [8.557, 9.157, 2.044], [1.626, 3.603, 3.592], [4.056, 1.113, 1.505], [2.27, 7.561, 7.432], [1.507, 0.172, 5.875]], "Zr": [[8.503, 0.12, 2.907], [7.999, 2.946, 10.798], [5.471, 1.04, 8.257], [3.192, 5.395, 0.092], [5.833, 1.01, 0.923], [8.753, 7.156, 6.8], [1.992, 10.825, 7.786]]}}, "structure_relaxed_by_dft": {"cubic_cell_side_angstrom": 10.861, "positions_angstrom": {"Hf": [[5.787, 6.118, 5.094], [0.916, 6.914, 5.9], [2.431, 3.617, 7.739], [6.104, 4.032, 7.715], [1.079, 7.742, 9.157], [0.731, 10.425, 0.684], [5.596, 4.749, 2.09], [8.706, 6.04, 3.636], [9.729, 10.602, 8.553], [4.202, 6.77, 7.838], [4.037, 8.986, 10.349], [0.837, 2.628, 10.174], [9.21, 7.667, 0.848], [2.919, 4.373, 4.848], [5.422, 9.524, 5.296], [6.119, 2.611, 4.324], [7.972, 0.375, 6.027], [6.451, 8.507, 2.034], [0.729, 5.148, 2.557], [2.619, 2.412, 2.13], [9.89, 5.09, 8.956], [0.693, 10.331, 3.999], [3.31, 0.994, 5.047], [6.788, 6.05, 10.246], [7.063, 9.071, 8.85]], "La": [[3.063, 7.919, 3.18], [10.329, 3.27, 5.843]], "O": [[5.197, 8.21, 8.87], [7.564, 6.753, 2.078], [2.466, 2.628, 6.011], [4.523, 8.794, 1.335], [6.459, 10.526, 2.237], [4.343, 5.473, 3.755], [9.547, 1.101, 7.15], [5.522, 7.964, 3.748], [1.244, 3.834, 1.069], [10.184, 6.646, 2.27], [1.27, 4.834, 6.251], [6.951, 4.835, 3.722], [7.74, 7.179, 8.659], [7.096, 4.493, 0.727], [0.444, 9.454, 8.034], [6.261, 2.097, 10.005], [9.917, 4.45, 3.723], [5.737, 3.991, 5.695], [3.881, 0.048, 7.122], [8.609, 9.198, 7.337], [2.552, 3.854, 9.732], [7.969, 1.791, 4.51], [1.239, 8.556, 4.79], [6.018, 2.713, 2.324], [1.932, 1.672, 8.564], [1.954, 1.005, 3.512], [10.52, 6.897, 7.788], [1.673, 1.34, 0.672], [8.066, 10.569, 9.625], [0.733, 5.92, 9.894], [5.265, 10.57, 9.94], [7.661, 4.374, 9.076], [5.095, 6.186, 0.737], [0.332, 3.602, 8.257], [8.932, 6.103, 10.532], [6.324, 5.993, 7.035], [3.682, 5.094, 6.774], [10.407, 0.152, 2.2], [7.101, 8.143, 0.006], [1.779, 6.069, 4.185], [8.055, 1.5, 1.281], [2.221, 9.694, 9.897], [4.738, 7.731, 6.106], [10.673, 0.768, 9.986], [1.557, 9.436, 2.195], [5.434, 0.901, 5.171], [9.937, 6.854, 5.162], [5.124, 5.327, 9.129], [2.091, 6.353, 1.581], [6.942, 2.024, 7.267], [6.357, 10.242, 7.182], [7.553, 7.055, 5.027], [7.286, 9.943, 4.619], [9.069, 4.931, 6.975], [3.083, 7.16, 9.791], [10.599, 8.736, 10.623], [9.862, 3.487, 10.382], [3.959, 2.703, 3.958], [3.85, 3.972, 1.413], [3.721, 9.94, 4.406], [9.695, 10.77, 4.667], [4.463, 2.793, 7.979], [8.526, 9.104, 2.129], [1.581, 3.602, 3.576], [4.014, 1.093, 1.53], [2.263, 7.492, 7.431], [1.489, 0.185, 5.864]], "Zr": [[8.48, 0.147, 2.901], [7.975, 2.932, 10.746], [5.453, 1.051, 8.242], [2.994, 5.367, 0.122], [5.792, 1.019, 0.929], [8.567, 6.996, 6.795], [2.002, 10.76, 7.768]]}}, "run_times": ["melt and quench on the learned potential PET-MAD-S 1.6 (with VASP's single points, to correct its pressure), 6 runs (100 to 101 atoms): 5,887 to 10,262 s each on 4 vCPUs (AMD EPYC).", "r²SCAN+rVV10 relaxation in VASP, 6 runs (100 to 101 atoms): 526 to 3,192 s each on 16 vCPUs (AMD EPYC).", "r²SCAN response to a field in VASP, 4 runs (100 to 101 atoms): 1,497 to 3,892 s each on 16 vCPUs (AMD EPYC, Intel Xeon).", "r²SCAN+rVV10 force constants in VASP, 4 runs (100 to 101 atoms): 859 to 1,327 s each on 16 vCPUs (AMD EPYC, Intel Xeon).", "r²SCAN+rVV10 elastic constants in VASP, 6 runs (100 to 101 atoms): 915 to 2,142 s each on 16 vCPUs (AMD EPYC).", "HSE06 levels in VASP, 4 runs (100 to 101 atoms): 380 to 480 s each on 16 vCPUs (AMD EPYC).", "r²SCAN optical spectrum in VASP, 4 runs (100 to 101 atoms): 796 to 1,378 s each on 16 vCPUs (AMD EPYC, Intel Xeon)."]}